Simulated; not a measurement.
{"material": "amorphous Si₆₁Mg₃₉ oxide", "family": "silicate glasses and oxynitrides", "design": {"base": "Si", "second": "Mg", "second_percent": 39, "third": null, "third_percent": 0, "fourth": null, "fourth_percent": 0, "nitrogen": 0}, "nominal_atomic_percent": {"Mg": 14.94, "O": 61.69, "Si": 23.37}, "method": "One cell of this glass, which learned potentials quenched from the melt and DFT then relaxed. One cell's values scatter about the glass's. Springs kept the hot anions from pairing. So fast a quench leaves more disorder than a real glass has, and the composition may really crystallise or unmix. VASP then calculated the cells in r²SCAN+rVV10 at one k-point, without spin. A cell counts as relaxed if no force is over 0.15 eV/Å. A learned potential proposes how the ions follow a strain or a field, and directions in which it slides are pinned. That can leave one cell's modulus a fifth too high. The moduli are Voigt's averages, an upper bound. Neighbours are counted within 1.32 times the cation's usual distance to its three nearest anions, and their means are over the cations. The mean bond length averages each kind of bond's median. The formation energy is from the elements' crystals and molecules, whose runs had their own cutoff and k-meshes, with no correction. The electrons' responses are plain r²SCAN's. The spectrum is of independent electrons on a finer mesh, with the empty bands raised by HSE06's shift. Tauc's line is fitted where α is 30,000 to 200,000 per cm, and no gap is given where it ends well below the cells' lowest transitions. The index is at 633 nm, from ε∞ in a finite field, with that spectrum's dispersion.", "check_against_measurements": {"summary": "Against measurements on dense films and bulk glasses of oxides and oxynitrides, this method's mean error, and its root-mean-square error in a change, were: density 1% low and 5% (45 cases); Young's modulus 18% low and 21% (29 cases); index 1% high and 3% (34 cases); dielectric constant κ 3% low and 37% (76 cases); Tauc gap 13% low and 23% (31 cases, and 1 with no value). Over amorphous materials of all sorts, they were 1% high and 2% for 50 bond lengths, and 1% high and 13% for 53 coordination numbers. No formation energy or thermal conductivity was compared.", "properties": {"density": {"bar": "met", "least_change_taken_as_resolved": "12%"}, "Young's modulus": {"bar": "missed, with an error in a change of 21% (23% among films), against a bar of 11% and 64% for predicting no change", "least_change_taken_as_resolved": "26%"}, "refractive index": {"bar": "missed, with an error in a change of 4.1% among films, against a bar of 3.5% and 19% for predicting no change", "least_change_taken_as_resolved": "7%"}, "dielectric constant κ": {"bar": "missed, with an error in a change of 37% (45% among films), against a bar of 15% and 90% for predicting no change", "least_change_taken_as_resolved": "57%"}, "Tauc gap": {"bar": "missed, with an error in a change of 23%, against a bar of 9% and 39% for predicting no change", "least_change_taken_as_resolved": "26%"}, "mean bond length": {"bar": "missed, with an error in a change of 2.7% among films, against a bar of 2% and 22% for predicting no change", "least_change_taken_as_resolved": "4%"}, "mean coordination number": {"bar": "missed, with an error in a change of 13% (15% among films), against a bar of 10% and 69% for predicting no change", "least_change_taken_as_resolved": "17%"}}}, "atoms_in_the_cell": {"Mg": 15, "O": 63, "Si": 24}, "density_g_per_cm3": 2.603, "youngs_modulus_gpa": 74.375, "mean_coordination": 4.179, "mean_bond_length_angstrom": 1.78, "formation_energy_ev_per_atom": -2.962, "static_dielectric_constant": 5.966, "refractive_index": 1.553, "tauc_gap_ev": 6.264, "bulk_modulus_gpa": 52.525, "shear_modulus_gpa": 29.42, "electronic_dielectric_constant": 2.38, "hse06_gap_between_levels_at_gamma_ev": 5.719, "failures": [], "structure_from_the_learned_potential": {"cubic_cell_side_angstrom": 10.962, "positions_angstrom": {"Mg": [[2.753, 2.485, 10.51], [8.257, 2.884, 10.532], [9.388, 7.615, 1.873], [10.665, 7.164, 4.802], [0.1, 9.357, 6.561], [2.493, 5.148, 10.953], [1.958, 6.726, 2.355], [2.398, 9.644, 2.053], [8.431, 10.515, 8.535], [8.258, 5.696, 9.936], [5.212, 0.207, 3.209], [7.245, 4.699, 6.796], [3.908, 10.084, 6.269], [7.58, 1.403, 5.292], [8.207, 0.215, 1.812]], "O": [[9.339, 9.611, 2.359], [8.859, 8.376, 8.653], [4.857, 9.3, 10.89], [9.344, 6.521, 3.547], [4.423, 10.78, 7.934], [3.103, 8.103, 3.047], [5.783, 1.575, 4.474], [1.5, 9.562, 0.166], [0.235, 5.051, 7.93], [10.726, 2.512, 8.39], [7.44, 0.388, 6.97], [8.658, 3.953, 3.355], [5.687, 8.007, 2.62], [5.928, 7.523, 9.032], [3.223, 2.106, 8.537], [5.135, 6.03, 0.722], [9.575, 4.256, 9.943], [2.737, 4.931, 1.989], [3.867, 10.802, 1.818], [2.452, 6.389, 7.435], [6.965, 7.824, 0.374], [1.396, 1.241, 6.878], [0.932, 5.819, 5.367], [10.72, 0.726, 0.743], [10.237, 10.824, 7.579], [6.832, 4.351, 10.494], [4.825, 7.115, 4.909], [4.658, 9.709, 4.446], [6.296, 0.101, 1.489], [7.394, 6.014, 2.125], [2.04, 1.855, 1.254], [8.552, 1.256, 3.651], [3.676, 2.963, 3.644], [0.431, 8.12, 2.481], [7.719, 2.879, 6.735], [8.518, 2.177, 1.319], [4.491, 0.959, 10.429], [8.236, 1.544, 9.15], [10.765, 2.386, 2.763], [5.657, 5.915, 6.816], [9.854, 7.689, 6.47], [2.203, 3.848, 6.728], [3.691, 1.783, 5.96], [2.934, 8.244, 9.195], [4.913, 5.246, 3.468], [0.436, 7.949, 9.332], [7.148, 8.057, 6.757], [8.252, 5.957, 7.924], [4.016, 4.138, 10.284], [9.942, 9.79, 10.343], [1.007, 0.457, 9.397], [0.89, 10.807, 2.774], [1.288, 3.879, 10.095], [2.059, 9.049, 6.749], [5.187, 3.984, 5.579], [7.139, 5.53, 4.81], [5.807, 2.096, 8.382], [7.031, 9.961, 9.712], [4.4, 8.236, 7.096], [10.796, 9.264, 4.68], [9.455, 7.116, 10.929], [5.091, 3.561, 1.529], [1.969, 6.973, 0.369]], "Si": [[4.538, 8.225, 3.775], [8.131, 5.472, 3.491], [6.195, 6.952, 1.516], [10.779, 9.534, 3.124], [0.329, 10.655, 10.631], [1.396, 5.294, 6.791], [4.028, 4.184, 2.62], [7.316, 1.754, 7.845], [10.945, 3.96, 9.14], [1.766, 8.129, 10.268], [9.897, 8.22, 9.873], [4.944, 10.789, 0.614], [0.726, 1.352, 1.931], [5.343, 4.459, 0.168], [8.558, 7.432, 7.334], [9.116, 2.501, 2.777], [5.78, 7.433, 7.407], [0.263, 1.038, 8.031], [4.58, 1.117, 8.77], [2.595, 2.33, 7.029], [5.425, 5.576, 5.031], [2.856, 7.937, 7.595], [4.634, 2.613, 4.908], [6.198, 8.714, 10.148]]}}, "structure_relaxed_by_dft": {"cubic_cell_side_angstrom": 10.929, "positions_angstrom": {"Mg": [[2.746, 2.486, 10.471], [8.246, 2.882, 10.503], [9.35, 7.61, 1.86], [10.63, 7.149, 4.783], [0.097, 9.331, 6.534], [2.486, 5.138, 10.911], [1.934, 6.679, 2.365], [2.365, 9.581, 2.058], [8.41, 10.471, 8.518], [8.235, 5.679, 9.913], [5.18, 0.202, 3.204], [7.203, 4.664, 6.793], [3.88, 10.086, 6.254], [7.579, 1.377, 5.283], [8.167, 0.225, 1.796]], "O": [[9.297, 9.596, 2.333], [8.825, 8.354, 8.63], [4.822, 9.266, 10.861], [9.314, 6.512, 3.529], [4.398, 10.732, 7.937], [3.075, 8.057, 3.057], [5.792, 1.562, 4.456], [1.508, 9.544, 0.158], [0.246, 5.044, 7.882], [10.692, 2.514, 8.331], [7.413, 0.362, 6.958], [8.631, 3.939, 3.359], [5.661, 7.991, 2.626], [5.918, 7.503, 9.01], [3.211, 2.105, 8.506], [5.103, 6.02, 0.717], [9.549, 4.247, 9.903], [2.712, 4.893, 1.98], [3.828, 10.75, 1.827], [2.468, 6.367, 7.39], [6.946, 7.811, 0.387], [1.395, 1.226, 6.833], [0.947, 5.806, 5.315], [10.709, 0.752, 0.734], [10.198, 10.785, 7.557], [6.819, 4.343, 10.464], [4.797, 7.089, 4.912], [4.623, 9.687, 4.445], [6.262, 0.104, 1.494], [7.351, 5.981, 2.122], [2.064, 1.877, 1.257], [8.56, 1.233, 3.647], [3.662, 2.928, 3.644], [0.433, 8.12, 2.449], [7.711, 2.855, 6.714], [8.498, 2.175, 1.319], [4.462, 0.968, 10.413], [8.221, 1.529, 9.135], [10.751, 2.409, 2.76], [5.633, 5.892, 6.812], [9.841, 7.654, 6.459], [2.211, 3.833, 6.673], [3.704, 1.748, 5.948], [2.939, 8.216, 9.16], [4.877, 5.219, 3.473], [0.441, 7.924, 9.303], [7.133, 8.033, 6.721], [8.219, 5.93, 7.904], [4.005, 4.122, 10.245], [9.917, 9.769, 10.313], [1.013, 0.467, 9.355], [0.885, 10.79, 2.768], [1.289, 3.87, 10.047], [2.048, 9.03, 6.721], [5.181, 3.956, 5.583], [7.113, 5.516, 4.804], [5.791, 2.088, 8.358], [7.004, 9.952, 9.699], [4.398, 8.233, 7.069], [10.751, 9.234, 4.658], [9.426, 7.087, 10.896], [5.084, 3.548, 1.529], [1.977, 6.959, 0.379]], "Si": [[4.51, 8.199, 3.78], [8.102, 5.457, 3.485], [6.164, 6.936, 1.518], [10.732, 9.524, 3.105], [0.339, 10.637, 10.595], [1.408, 5.279, 6.744], [4.003, 4.152, 2.616], [7.301, 1.735, 7.827], [10.914, 3.955, 9.091], [1.775, 8.109, 10.236], [9.868, 8.198, 9.846], [4.906, 10.755, 0.622], [0.746, 1.371, 1.929], [5.328, 4.449, 0.166], [8.535, 7.402, 7.311], [9.101, 2.492, 2.779], [5.766, 7.417, 7.385], [0.261, 1.036, 7.99], [4.562, 1.114, 8.754], [2.592, 2.317, 6.994], [5.4, 5.554, 5.031], [2.858, 7.919, 7.559], [4.638, 2.589, 4.9], [6.175, 8.696, 10.126]]}}, "run_times": ["melt and quench on the learned potential PET-MAD-S 1.6 (with VASP's single points, to correct its pressure), 6 runs (99 to 102 atoms): 2,812 to 6,003 s each on 4 vCPUs (AMD EPYC, Intel Xeon).", "r²SCAN+rVV10 relaxation in VASP, 6 runs (99 to 102 atoms): 175 to 873 s each on 16 vCPUs (AMD EPYC, Intel Xeon).", "r²SCAN response to a field in VASP, 4 runs (99 to 102 atoms): 674 to 1,679 s each on 16 vCPUs (AMD EPYC, Intel Xeon).", "r²SCAN+rVV10 force constants in VASP, 4 runs (99 to 102 atoms): 388 to 684 s each on 16 vCPUs (AMD EPYC, Intel Xeon).", "r²SCAN+rVV10 elastic constants in VASP, 6 runs (99 to 102 atoms): 623 to 988 s each on 16 vCPUs (AMD EPYC, Intel Xeon).", "HSE06 levels in VASP, 4 runs (99 to 102 atoms): 75 to 143 s each on 16 vCPUs (AMD EPYC, Intel Xeon).", "r²SCAN optical spectrum in VASP, 4 runs (99 to 102 atoms): 360 to 747 s each on 16 vCPUs (AMD EPYC, Intel Xeon).", "r²SCAN response to a field in VASP (again, by damped steps, as the Born charges had missed their sum rule) (102 atoms): 1,156 s on 16 vCPUs (Intel Xeon)."]}